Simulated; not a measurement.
{"subject": "A step of wet etching: the Si–N bond of Si(NHSiH₃)(NH₂)₂–NH₂, attacked in water by OH⁻ with N(CH₃)₄⁺, with 3 further water molecules", "context": "The cluster is a free molecule that stands for one site of silicon nitride, with no lattice to hold it. The etchant is met in concentrated TMAH. Clusters and etchants are crossed systematically, so this needn't be a workable etch, and one step's rate isn't a film's etch rate.", "cluster_smiles": "N[Si:1](N)(N[SiH3])[NH2:2]", "etchant_smiles": "[OH-:3].C[N+](C)(C)C", "numbered_atoms": "1 is the centre, 2 leaves it, and 3 or an atom like it attacks. Protons on N, O, S and halogens are free to move, so the names are of the starting forms.", "total_charge": 0, "method": {"search": "A learned potential (OrbMol-v2), with a correction for the solvent that we fitted to DFT, searched at random for the complexes, intermediates and saddles, with protons passing directly or by way of the other molecules. It kept only paths on which the named etchant breaks the named bond, though a water may bind the centre too, and which leave the cluster's other bonds whole. So an attack by another of the molecules, on another bond or on a capping group may be faster. Most of that search ran on a quicker network that we taught to copy the potential, which then refined the lowest. All structures are closed shells, so no path by way of radicals, or of the solid's own electrons and holes, was searched.", "structures_and_vibrations": "B3LYP-D4 in PySCF, in a C-PCM continuum of water with SMD's radii (but at least 2 Å for metals), then converged the lowest candidates, followed each saddle downhill to both its ends by relaxations in short steps, and gave the vibrations, by differences of its forces. Its basis is def2-SVP on H to F, and def2-TZVP on heavier atoms without the main groups' f functions, with diffuse functions on N, chalcogens and halogens. Every structure, vibration and energy here is from DFT or beyond. ", "energies": "Final energies are single points by PySCF, in the def2-TZVPD basis with density fitting, in SMD's continuum of water at 25 °C, with SMD18's radii for Br and I and at least 2 Å for each metal. Elements past Kr have def2's scalar-relativistic core potentials, and there is no other relativity, no spin–orbit coupling and no counterpoise correction. The second continuum is C-PCM, with 1.2 times the van der Waals radii (1.32 Å for H, and at least 2.4 Å for metals) and no surface tensions. The values in a vacuum are on the same structures. There most ions with two or more negative charges don't bind their last electrons, which only the basis holds in. CCSD(T) is a composite estimate of its basis limit in a vacuum, with ωB97M-V's solvation energy added: Hartree–Fock in quadruple zeta, MP2's correlation extrapolated from triple and quadruple zeta (both by PySCF), and Psi4's DLPNO-CCSD(T) less its local MP2 in triple zeta, with its normal cut-offs, but for a tight one on pairs and looser ones on triples. The bases are jun-cc-pV(n+d)Z for H, B to F and Al to Cl, cc-pwCVnZ for the d block, and aug-cc-pwCVnZ less its highest diffuse shell for the heavier p block, with core potentials from Cu on. The d block's outer cores and the heavier p block's d shells are correlated, and other cores are frozen. On 14 small reactions of ours, the local approximation was 0.014 eV (0.6% of their mean size) from canonical CCSD(T) on average, and at most 0.04 eV (3%), and bound every complex a little too weakly.", "charges_and_bond_orders": "Charges, Wiberg's bond orders (both in intrinsic atomic orbitals) and frontier levels are ωB97M-V's in SMD. Atoms are numbered by their lines in that point's own structure, and angles are in degrees.", "free_energies": "A free energy adds to each method's energy the zero-point and thermal terms of a rigid rotor and harmonic oscillator, with Grimme's free-rotor entropy for soft modes, at 1 mol/L. Each state is the lowest arrangement that was found for it, with no symmetry number or entropy of conformers, so values are for one bond. Changes of conformer and of hydrogen bonds, the moves of protons away from an intermediate's centre or within the reactants' and products' complexes, and a metal's uptake of water are all taken to be fast.", "barriers_and_rates": "The barrier is the largest rise in free energy along the path, from the separate reactants, their complex, or any intermediate that is reached before that rise's top. B3LYP-D4, with estimated thermal terms, judges which minima off the path are so reached. But where such a minimum seemed deep enough to raise the barrier, and its way in lay within about 30 kJ/mol of that top, ωB97M-V at 25 °C settles it for all methods. Every method's barrier is along the path that is lowest by ωB97M-V, which needn't be its own lowest. Rates are Eyring's, with no tunnelling or recrossing. The continuum is that of pure water at 25 °C at every temperature, which is a rough stand-in for a hot or concentrated bath, and its own entropy is counted in the energy. Bringing molecules together costs a gas's entropy here, so a barrier from the separate reactants probably grows too fast with temperature, by roughly 15 kJ/mol in 100 K, and these rates give no reliable activation energy."}, "known_errors": "These calculations missed their check against measurements, in every method. On 31 measured rates of molecules in water, ωB97M-V's barriers are 13 kJ/mol (17%) off on average, which is over a hundredfold in rate. It orders 49 of 53 clearly different pairs of molecules' rates rightly, but its differences are about as far off as the measured ones are large. Against 19 etch rates of Si, Ge and their compounds, each taken as one site's barrier, it's 27 kJ/mol (30%) off, and orders only 16 of 21 clear pairs rightly, so it doesn't predict selectivities. Its 22 activation energies are 30 kJ/mol (51%) too low on average. No molecule tested an oxidation, fluoride's attack on Si, or any bond of Si or Ge but Si–O, and nothing tested HfO₂, ZrO₂, a low-k film or any III–V compound but AlN. For Si–N bonds, ωB97M-V's barriers are 38 kJ/mol (40%) too low on average against six etch rates of silicon nitride, and they wrongly make it faster than silica in dilute HF. Water's own path also runs in such a bath, so a barrier above water's doesn't mean that this etchant slows the step. In our own tests, three new searches in place of the one, with an earlier and less thorough way of following them up, moved 102 barriers by 4 kJ/mol (6%) on average, 13 of them by over 10, and by at most 26. Converging and vibrating the structures again in a triple-zeta basis on every atom moved 21 smaller cases' barriers by 1.2 kJ/mol (1.4%) on average, and by at most 4. The forces leave out the grid's response. Adding it, on a finer grid, moved 34 structures' free energies by 0.3 kJ/mol on average (0.4% of a typical barrier), and by at most 3.", "separate_reactants": {"about": "The zero of every level is the cluster alone at 1 mol/L, and the etchant together with its waters at 1 mol/L, each in the continuum. That leaves out the coming together of C₄H₁₂N⁺ and OH⁻ from a dilute bath, whose free energy is +6 kJ/mol by ωB97M-V at 1 mol/L, from three waters round each.", "cluster": {"centre": "Si2", "centre's_charge": 1.74, "centre's_neighbours": [{"atoms": "Si2–N4", "group": "NH₂, which leaves", "length_ang": 1.72, "bond_order": 0.81, "charge": -1.05, "hydrogen_bonds_accepted": 0}, {"atoms": "Si2–N1", "group": "NH₂", "length_ang": 1.723, "bond_order": 0.79, "charge": -1.05, "hydrogen_bonds_accepted": 0, "angle_from_the_leaving_atom": 123}, {"atoms": "Si2–N3", "group": "NH₂", "length_ang": 1.719, "bond_order": 0.81, "charge": -1.06, "hydrogen_bonds_accepted": 0, "angle_from_the_leaving_atom": 104}, {"atoms": "Si2–N5", "group": "NH(Si)", "length_ang": 1.733, "bond_order": 0.74, "charge": -1.2, "hydrogen_bonds_accepted": 0, "angle_from_the_leaving_atom": 104}], "highest_filled_eV": -9.282, "lowest_empty_eV": 0.824}, "etchant_with_its_waters": {"molecules": "C₄H₁₂N⁺ + OH⁻ + 3 H₂O", "highest_filled_eV": -9.823}}, "mechanism": "associative: the centre takes a new group, and the bond breaks afterwards", "lowest_path_found": [{"point": "the reactants' complex", "molecules": "Si₂H₁₀N₄ + C₄H₁₂N⁺ + OH⁻ + 3 H₂O", "free_energy_at_25_C_kJ_per_mol": {"ωB97M-V": 19.6, "PBE0-D3(BJ)": 13.9, "r²SCAN-D4": 16.7, "LC-ωPBE-D3(BJ)": 17.9, "ωB97M-V in C-PCM": 29.1}, "energy_without_thermal_terms_by_ωB97M-V_kJ_per_mol": -42.3, "centre": "Si2", "centre's_charge": 1.74, "centre's_neighbours": [{"atoms": "Si2–N6", "group": "NH₂, which leaves", "length_ang": 1.717, "bond_order": 0.82, "charge": -1.04, "hydrogen_bonds_accepted": 0}, {"atoms": "Si2–N1", "group": "NH₂", "length_ang": 1.729, "bond_order": 0.78, "charge": -1.01, "hydrogen_bonds_accepted": 1, "angle_from_the_leaving_atom": 104}, {"atoms": "Si2–N3", "group": "NH₂", "length_ang": 1.732, "bond_order": 0.78, "charge": -1.02, "hydrogen_bonds_accepted": 1, "angle_from_the_leaving_atom": 123}, {"atoms": "Si2–N4", "group": "NH(Si)", "length_ang": 1.726, "bond_order": 0.76, "charge": -1.19, "hydrogen_bonds_accepted": 0, "angle_from_the_leaving_atom": 104}], "imaginary_modes_counted_as_real_per_cm": ["43i", "8i"]}, {"point": "saddle 1", "what": "Between the two ends of its descents, Si2–O15 forms.", "unstable_mode_per_cm": "125i", "that_mode_mostly_changes": ["Si2–O15"], "free_energy_at_25_C_kJ_per_mol": {"ωB97M-V": 67.8, "PBE0-D3(BJ)": 67.5, "r²SCAN-D4": 66.9, "LC-ωPBE-D3(BJ)": 69.3, "ωB97M-V in C-PCM": 76.9}, "energy_without_thermal_terms_by_ωB97M-V_kJ_per_mol": -0.3, "centre": "Si2", "centre's_charge": 1.71, "centre's_neighbours": [{"atoms": "Si2–N6", "group": "NH₂, which leaves", "length_ang": 1.721, "bond_order": 0.81, "charge": -1.03, "hydrogen_bonds_accepted": 0}, {"atoms": "Si2–N1", "group": "NH₂", "length_ang": 1.767, "bond_order": 0.72, "charge": -1.0, "hydrogen_bonds_accepted": 1, "angle_from_the_leaving_atom": 100}, {"atoms": "Si2–N3", "group": "NH₂", "length_ang": 1.755, "bond_order": 0.73, "charge": -1.0, "hydrogen_bonds_accepted": 1, "angle_from_the_leaving_atom": 117}, {"atoms": "Si2–N4", "group": "NH(Si)", "length_ang": 1.734, "bond_order": 0.75, "charge": -1.18, "hydrogen_bonds_accepted": 0, "angle_from_the_leaving_atom": 115}, {"atoms": "Si2–O15", "group": "OH", "length_ang": 2.62, "bond_order": 0.14, "charge": -1.04, "hydrogen_bonds_accepted": 1, "angle_from_the_leaving_atom": 80}]}, {"point": "intermediate 1", "what": "an adduct", "molecules": "Si₂H₁₁N₄O⁻ + C₄H₁₂N⁺ + 3 H₂O", "free_energy_at_25_C_kJ_per_mol": {"ωB97M-V": 33.9, "PBE0-D3(BJ)": 33.8, "r²SCAN-D4": 30.4, "LC-ωPBE-D3(BJ)": 36.3, "ωB97M-V in C-PCM": 30.4}, "energy_without_thermal_terms_by_ωB97M-V_kJ_per_mol": -42.7, "centre": "Si2", "centre's_charge": 1.69, "centre's_neighbours": [{"atoms": "Si2–N6", "group": "NH₂, which leaves", "length_ang": 1.749, "bond_order": 0.77, "charge": -1.03, "hydrogen_bonds_accepted": 0}, {"atoms": "Si2–N1", "group": "NH₂", "length_ang": 1.791, "bond_order": 0.67, "charge": -0.99, "hydrogen_bonds_accepted": 1, "angle_from_the_leaving_atom": 120}, {"atoms": "Si2–N3", "group": "NH₂", "length_ang": 1.868, "bond_order": 0.58, "charge": -0.98, "hydrogen_bonds_accepted": 1, "angle_from_the_leaving_atom": 90}, {"atoms": "Si2–N4", "group": "NH(Si)", "length_ang": 1.77, "bond_order": 0.7, "charge": -1.17, "hydrogen_bonds_accepted": 0, "angle_from_the_leaving_atom": 122}, {"atoms": "Si2–O13", "group": "OH", "length_ang": 1.848, "bond_order": 0.47, "charge": -0.89, "hydrogen_bonds_accepted": 1, "angle_from_the_leaving_atom": 89}], "imaginary_modes_counted_as_real_per_cm": ["17i"]}, {"point": "saddle 2", "what": "Between the two ends of its descents, H43 moves from O7 to N1.", "unstable_mode_per_cm": "997i", "that_mode_mostly_changes": ["N1–H43", "O7–H43"], "free_energy_at_25_C_kJ_per_mol": {"ωB97M-V": 33.4, "PBE0-D3(BJ)": 27.5, "r²SCAN-D4": 24.2, "LC-ωPBE-D3(BJ)": 31.8, "ωB97M-V in C-PCM": 41.4}, "energy_without_thermal_terms_by_ωB97M-V_kJ_per_mol": -38.8, "note": "By ωB97M-V, with the thermal terms, it lies under a neighbouring minimum, and so is no barrier from that side.", "centre": "Si2", "centre's_charge": 1.7, "centre's_neighbours": [{"atoms": "Si2–N6", "group": "NH₂, which leaves", "length_ang": 1.773, "bond_order": 0.72, "charge": -1.0, "hydrogen_bonds_accepted": 1}, {"atoms": "Si2–N1", "group": "NH₂", "length_ang": 1.921, "bond_order": 0.52, "charge": -0.89, "hydrogen_bonds_accepted": 1, "angle_from_the_leaving_atom": 89}, {"atoms": "Si2–N3", "group": "NH₂", "length_ang": 1.778, "bond_order": 0.7, "charge": -0.99, "hydrogen_bonds_accepted": 1, "angle_from_the_leaving_atom": 123}, {"atoms": "Si2–N4", "group": "NH(Si)", "length_ang": 1.763, "bond_order": 0.7, "charge": -1.17, "hydrogen_bonds_accepted": 0, "angle_from_the_leaving_atom": 119}, {"atoms": "Si2–O13", "group": "OH", "length_ang": 1.8, "bond_order": 0.52, "charge": -0.96, "hydrogen_bonds_accepted": 0, "angle_from_the_leaving_atom": 92}], "other_changing_bonds": [{"atoms": "N1–H43", "length_ang": 1.335, "bond_order": 0.41}, {"atoms": "O7–H43", "length_ang": 1.191, "bond_order": 0.46}], "other_imaginary_modes_counted_as_real_per_cm": ["17i"]}, {"point": "intermediate 2", "what": "an adduct", "molecules": "Si₂H₁₂N₄O + C₄H₁₂N⁺ + OH⁻ + 2 H₂O", "free_energy_at_25_C_kJ_per_mol": {"ωB97M-V": 11.3, "PBE0-D3(BJ)": 13.9, "r²SCAN-D4": 8.4, "LC-ωPBE-D3(BJ)": 14.5, "ωB97M-V in C-PCM": 14.6}, "energy_without_thermal_terms_by_ωB97M-V_kJ_per_mol": -65.2, "note": "It's the same molecule as intermediate 3, but for its conformer and any protons away from the centre, with a like group named as the one that leaves. So no saddle need be crossed between them.", "centre": "Si2", "centre's_charge": 1.71, "centre's_neighbours": [{"atoms": "Si2–N6", "group": "NH₂, which leaves", "length_ang": 1.768, "bond_order": 0.72, "charge": -1.01, "hydrogen_bonds_accepted": 1}, {"atoms": "Si2–N1", "group": "NH₃", "length_ang": 2.046, "bond_order": 0.39, "charge": -0.78, "hydrogen_bonds_accepted": 0, "angle_from_the_leaving_atom": 86}, {"atoms": "Si2–N3", "group": "NH₂", "length_ang": 1.741, "bond_order": 0.78, "charge": -1.05, "hydrogen_bonds_accepted": 0, "angle_from_the_leaving_atom": 121}, {"atoms": "Si2–N4", "group": "NH(Si)", "length_ang": 1.756, "bond_order": 0.71, "charge": -1.19, "hydrogen_bonds_accepted": 0, "angle_from_the_leaving_atom": 117}, {"atoms": "Si2–O13", "group": "OH", "length_ang": 1.762, "bond_order": 0.56, "charge": -0.94, "hydrogen_bonds_accepted": 0, "angle_from_the_leaving_atom": 94}]}, {"point": "intermediate 3", "what": "an adduct", "molecules": "Si₂H₁₂N₄O + C₄H₁₂N⁺ + OH⁻ + 2 H₂O", "free_energy_at_25_C_kJ_per_mol": {"ωB97M-V": 16.6, "PBE0-D3(BJ)": 19.0, "r²SCAN-D4": 14.3, "LC-ωPBE-D3(BJ)": 19.9, "ωB97M-V in C-PCM": 17.8}, "energy_without_thermal_terms_by_ωB97M-V_kJ_per_mol": -60.4, "note": "It's the same molecule as intermediate 2, but for its conformer and any protons away from the centre, with a like group named as the one that leaves. So no saddle need be crossed between them.", "centre": "Si2", "centre's_charge": 1.71, "centre's_neighbours": [{"atoms": "Si2–N6", "group": "NH₃, which leaves", "length_ang": 2.057, "bond_order": 0.39, "charge": -0.78, "hydrogen_bonds_accepted": 0}, {"atoms": "Si2–N1", "group": "NH₂", "length_ang": 1.769, "bond_order": 0.72, "charge": -1.01, "hydrogen_bonds_accepted": 1, "angle_from_the_leaving_atom": 86}, {"atoms": "Si2–N3", "group": "NH₂", "length_ang": 1.745, "bond_order": 0.78, "charge": -1.05, "hydrogen_bonds_accepted": 0, "angle_from_the_leaving_atom": 87}, {"atoms": "Si2–N4", "group": "NH(Si)", "length_ang": 1.751, "bond_order": 0.72, "charge": -1.19, "hydrogen_bonds_accepted": 0, "angle_from_the_leaving_atom": 88}, {"atoms": "Si2–O13", "group": "OH", "length_ang": 1.757, "bond_order": 0.57, "charge": -0.94, "hydrogen_bonds_accepted": 0, "angle_from_the_leaving_atom": 177}]}, {"point": "saddle 3", "what": "Between the two ends of its descents, Si2–N6 breaks.", "unstable_mode_per_cm": "108i", "that_mode_mostly_changes": ["Si2–N6"], "free_energy_at_25_C_kJ_per_mol": {"ωB97M-V": 16.0, "PBE0-D3(BJ)": 22.4, "r²SCAN-D4": 16.6, "LC-ωPBE-D3(BJ)": 23.7, "ωB97M-V in C-PCM": 18.4}, "energy_without_thermal_terms_by_ωB97M-V_kJ_per_mol": -50.6, "note": "By ωB97M-V, with the thermal terms, it lies under a neighbouring minimum, and so is no barrier from that side.", "centre": "Si2", "centre's_charge": 1.76, "centre's_neighbours": [{"atoms": "Si2–N6", "group": "NH₃, which leaves", "length_ang": 2.625, "bond_order": 0.15, "charge": -0.83, "hydrogen_bonds_accepted": 0}, {"atoms": "Si2–N1", "group": "NH₂", "length_ang": 1.745, "bond_order": 0.75, "charge": -1.01, "hydrogen_bonds_accepted": 1, "angle_from_the_leaving_atom": 78}, {"atoms": "Si2–N3", "group": "NH₂", "length_ang": 1.727, "bond_order": 0.8, "charge": -1.05, "hydrogen_bonds_accepted": 0, "angle_from_the_leaving_atom": 80}, {"atoms": "Si2–N4", "group": "NH(Si)", "length_ang": 1.727, "bond_order": 0.74, "charge": -1.2, "hydrogen_bonds_accepted": 0, "angle_from_the_leaving_atom": 81}, {"atoms": "Si2–O13", "group": "OH", "length_ang": 1.697, "bond_order": 0.66, "charge": -0.93, "hydrogen_bonds_accepted": 0, "angle_from_the_leaving_atom": 178}]}, {"point": "the products' complex", "molecules": "Si₂H₈N₃O⁻ + C₄H₁₂N⁺ + NH₃ + 3 H₂O", "free_energy_at_25_C_kJ_per_mol": {"ωB97M-V": -44.2, "PBE0-D3(BJ)": -46.1, "r²SCAN-D4": -49.0, "LC-ωPBE-D3(BJ)": -41.5, "ωB97M-V in C-PCM": -41.6}, "energy_without_thermal_terms_by_ωB97M-V_kJ_per_mol": -108.2, "centre": "Si2", "centre's_charge": 1.75, "centre's_neighbours": [{"atoms": "Si2–N6", "group": "NH₃, which leaves", "length_ang": 4.667, "bond_order": 0, "charge": -0.84, "hydrogen_bonds_accepted": 1}, {"atoms": "Si2–N1", "group": "NH₂", "length_ang": 1.739, "bond_order": 0.76, "charge": -1.05, "hydrogen_bonds_accepted": 0}, {"atoms": "Si2–N3", "group": "NH₂", "length_ang": 1.755, "bond_order": 0.71, "charge": -1.02, "hydrogen_bonds_accepted": 1}, {"atoms": "Si2–N4", "group": "NH(Si)", "length_ang": 1.74, "bond_order": 0.7, "charge": -1.2, "hydrogen_bonds_accepted": 0}, {"atoms": "Si2–O7", "group": "O", "length_ang": 1.599, "bond_order": 0.95, "charge": -1.08, "hydrogen_bonds_accepted": 2}]}], "barrier": {"at_25_C_kJ_per_mol": {"ωB97M-V": 67.8, "PBE0-D3(BJ)": 67.5, "r²SCAN-D4": 66.9, "LC-ωPBE-D3(BJ)": 69.3, "ωB97M-V in C-PCM": 76.9}, "range_over_the_methods_kJ_per_mol": 10.0, "that_range_as_percent_of_ωB97M-V's_barrier": 15, "by_ωB97M-V_it_runs": "from the separate reactants to saddle 1", "its_parts_by_ωB97M-V_kJ_per_mol": {"energy_in_a_vacuum": -15.4, "the_continuum": 15.0, "zero_point_energy": 11.1, "thermal_enthalpy": -2.2, "minus_T_times_entropy": 59.2}, "the_same_rise_by_the_structures'_B3LYP-D4_kJ_per_mol": 75.0}, "rates": [{"celsius": 25, "barrier_by_ωB97M-V_kJ_per_mol": 67.8, "log10_of_the_rate_per_second_with_1_mol_per_L_of_etchant_with_its_parts_together": {"ωB97M-V": 0.9, "PBE0-D3(BJ)": 1.0, "r²SCAN-D4": 1.1, "LC-ωPBE-D3(BJ)": 0.6, "ωB97M-V in C-PCM": -0.7}}, {"celsius": 80, "barrier_by_ωB97M-V_kJ_per_mol": 79.0, "log10_of_the_rate_per_second_with_1_mol_per_L_of_etchant_with_its_parts_together": {"ωB97M-V": 1.2, "PBE0-D3(BJ)": 1.2, "r²SCAN-D4": 1.3, "LC-ωPBE-D3(BJ)": 1.0, "ωB97M-V in C-PCM": -0.1}}], "net_reaction": {"about": "That bond's reaction with the neutral reagent, between separate molecules in the continuum with no explicit water, each at 1 mol/L but for water, which is pure. Against eight measured equilibria, ωB97M-V's net reactions are 28 kJ/mol (109%) too favourable for the four in which HF replaces a borate's OH, and 6 (47%) off on average for the rest.", "smiles": "N[Si](N)(N)N[SiH3] + O >> N + N[Si](N)(O)N[SiH3]", "free_energy_at_25_C_kJ_per_mol": {"ωB97M-V": -50.9, "PBE0-D3(BJ)": -47.8, "r²SCAN-D4": -52.9, "LC-ωPBE-D3(BJ)": -47.8, "CCSD(T)": -50.2, "ωB97M-V in C-PCM": -55.9}, "energy_without_thermal_terms_by_ωB97M-V_kJ_per_mol": -39.9}, "other_saddles_or_held_points": {"about": "These are the structures' own B3LYP-D4 energies, with no thermal terms, above the reactants' complex. None is on the paths above.", "list": [{"between": ["the reactants' complex", "a side reaction's product"], "is_a_saddle": true, "energy_kJ_per_mol": 46.7, "changing_bonds_ang": ["Si–O 2.50", "Si–N 3.10"]}]}, "starts_in_the_search": 8437, "series": ["Si–NH₂, with NH₂ or NHSiH₃ on the centre, in which what changes is the number of NHSiH₃ groups on the centre", "Si(NHSiH₃)(NH₂)₂–NH₂ with each etchant"], "structures_ang": {"the separate cluster": ["N -0.501 1.489 0.628", "Si 0.413 0.029 0.599", "N 2.025 0.571 0.354", "N 0.536 -1.035 1.945", "N -0.399 -0.903 -0.616", "Si -1.293 -0.331 -1.976", "H -0.137 2.301 1.121", "H -1.515 1.454 0.710", "H 2.795 -0.093 0.399", "H 2.219 1.297 -0.332", "H -0.263 -1.604 2.216", "H 1.068 -0.753 2.766", "H -0.229 -1.908 -0.598", "H -1.598 -1.494 -2.849", "H -0.539 0.672 -2.774", "H -2.581 0.309 -1.592"], "the reactants' complex": ["N -0.248 1.736 0.651", "Si -0.023 1.113 2.248", "N -1.631 0.722 2.759", "N 0.864 -0.349 2.483", "Si 2.573 -0.556 2.611", "N 0.924 2.318 3.021", "O -2.751 3.199 0.430", "C 2.199 -2.541 -1.386", "N 1.203 -1.516 -1.836", "C 1.797 -0.147 -1.691", "C -0.034 -1.617 -0.994", "C 0.849 -1.757 -3.273", "O -1.875 1.247 -2.820", "O -2.983 -0.853 0.713", "O -3.659 1.111 -0.934", "H 0.561 2.168 0.208", "H -0.693 1.113 -0.022", "H -1.735 0.233 3.647", "H -2.325 1.468 2.707", "H 0.320 -1.212 2.464", "H 3.119 -0.099 3.917", "H 2.876 -2.003 2.463", "H 3.298 0.196 1.553", "H 0.739 3.303 2.843", "H 1.238 2.184 3.980", "H -1.839 2.863 0.580", "H 1.751 -3.535 -1.500", "H 2.442 -2.352 -0.334", "H 3.097 -2.451 -2.008", "H 2.046 0.015 -0.637", "H 1.058 0.591 -2.023", "H 2.699 -0.092 -2.312", "H -0.753 -0.867 -1.340", "H 0.241 -1.426 0.049", "H -0.449 -2.626 -1.105", "H 1.763 -1.681 -3.874", "H 0.416 -2.761 -3.360", "H 0.122 -0.999 -3.583", "H -1.088 1.587 -2.371", "H -3.175 2.444 -0.086", "H -2.497 -0.374 1.423", "H -2.590 1.196 -2.092", "H -3.276 -0.125 0.081", "H -4.572 1.134 -1.254"], "saddle 1": ["N 2.230 1.225 -0.003", "Si 0.569 1.772 -0.257", "N 0.890 3.389 -0.860", "N -0.192 1.676 1.297", "Si 0.523 1.323 2.820", "N 0.028 0.600 -1.395", "O 3.442 1.251 -2.567", "C -0.863 -4.173 1.349", "N -0.726 -2.814 0.735", "C -1.389 -1.798 1.616", "C -1.377 -2.804 -0.616", "C 0.727 -2.472 0.586", "O 1.592 3.206 -3.526", "O -3.368 0.647 -0.432", "O -1.853 2.668 -0.703", "H 2.346 0.271 0.338", "H 2.834 1.832 0.553", "H 1.707 3.841 -0.444", "H 0.091 4.016 -0.773", "H -1.159 1.994 1.313", "H 1.188 -0.007 2.847", "H 1.558 2.311 3.239", "H -0.552 1.328 3.846", "H 0.697 0.295 -2.099", "H -0.897 0.709 -1.797", "H 2.865 1.900 -3.024", "H -0.381 -4.904 0.688", "H -1.930 -4.401 1.457", "H -0.373 -4.163 2.329", "H -1.239 -0.805 1.177", "H -2.457 -2.036 1.679", "H -0.927 -1.847 2.609", "H -1.261 -1.803 -1.046", "H -0.882 -3.552 -1.246", "H -2.439 -3.050 -0.492", "H 0.798 -1.488 0.109", "H 1.200 -3.237 -0.040", "H 1.184 -2.453 1.582", "H 1.282 3.289 -2.571", "H 0.857 2.774 -3.987", "H -2.785 -0.124 -0.444", "H -2.733 1.469 -0.561", "H 3.052 1.212 -1.652", "H -1.878 2.932 -1.633"], "intermediate 1": ["N 0.301 -2.463 2.608", "Si -0.064 -1.149 1.447", "N -1.818 -0.929 2.048", "N 0.346 0.504 1.929", "Si 1.917 1.171 2.068", "N -0.653 -1.541 -0.153", "O -3.092 1.004 0.689", "C -0.197 2.654 -0.896", "N -0.063 2.099 -2.283", "C 1.254 1.396 -2.414", "C -1.173 1.122 -2.536", "C -0.136 3.215 -3.279", "O 1.669 -1.358 0.839", "O -0.202 -4.837 1.367", "O 2.179 -3.915 0.072", "H 1.285 -2.575 2.849", "H -0.237 -2.433 3.473", "H -2.370 -1.785 1.958", "H -1.865 -0.681 3.039", "H -0.411 1.079 2.293", "H 2.630 1.370 0.775", "H 2.846 0.419 2.957", "H 1.770 2.531 2.668", "H -1.641 -1.677 -0.341", "H -0.073 -2.009 -0.842", "H -2.616 0.259 1.218", "H 0.620 3.365 -0.727", "H -1.167 3.159 -0.817", "H -0.137 1.826 -0.179", "H 2.056 2.115 -2.211", "H 1.338 1.003 -3.434", "H 1.283 0.577 -1.687", "H -1.096 0.316 -1.795", "H -1.060 0.727 -3.553", "H -2.129 1.650 -2.435", "H 0.684 3.915 -3.078", "H -1.103 3.719 -3.169", "H -0.038 2.791 -4.286", "H 1.818 -0.872 0.017", "H -3.957 1.094 1.114", "H -0.062 -3.964 1.870", "H -0.061 -5.533 2.025", "H 2.019 -2.973 0.351", "H 1.405 -4.388 0.442"], "saddle 2": ["N -0.048 -1.116 -1.986", "Si 1.675 -0.270 -1.912", "N 2.438 -1.768 -1.332", "N 1.039 0.850 -0.708", "Si 1.933 1.932 0.271", "N 1.529 0.130 -3.632", "O -1.970 0.492 -2.295", "C -1.070 -1.160 1.633", "N -1.838 -0.163 2.448", "C -0.950 0.388 3.523", "C -3.023 -0.836 3.071", "C -2.306 0.955 1.566", "O 3.291 0.516 -1.807", "O 2.582 -1.735 1.437", "O -0.395 2.231 -3.690", "H -0.093 -1.837 -2.711", "H -0.248 -1.607 -1.112", "H 3.429 -1.866 -1.548", "H 1.966 -2.642 -1.556", "H 0.040 0.821 -0.521", "H 2.957 1.279 1.138", "H 2.635 3.020 -0.465", "H 0.969 2.599 1.194", "H 2.396 0.307 -4.136", "H 0.927 -0.452 -4.212", "H -2.650 0.040 -2.814", "H -1.729 -1.551 0.849", "H -0.739 -1.968 2.295", "H -0.207 -0.656 1.185", "H -1.524 1.116 4.108", "H -0.620 -0.441 4.160", "H -0.089 0.872 3.047", "H -3.568 -0.098 3.671", "H -2.665 -1.655 3.706", "H -3.662 -1.225 2.270", "H -1.429 1.455 1.141", "H -2.887 1.657 2.175", "H -2.927 0.532 0.768", "H -1.068 1.682 -3.208", "H 3.323 1.384 -2.231", "H 2.505 -1.726 0.435", "H 2.769 -0.812 1.667", "H -1.076 -0.285 -2.172", "H 0.380 1.611 -3.708"], "intermediate 2": ["N 1.200 -1.680 -2.652", "Si 2.185 0.044 -2.157", "N 3.598 -0.641 -2.911", "N 1.793 -0.306 -0.481", "Si 2.549 0.437 0.867", "N 0.966 0.884 -3.122", "O -1.394 -1.810 -1.446", "C -1.307 -0.487 2.115", "N -1.969 0.831 2.381", "C -2.232 0.974 3.849", "C -3.266 0.898 1.633", "C -1.069 1.940 1.924", "O 3.064 1.514 -1.744", "O 0.053 -3.036 0.305", "O -1.508 0.821 -1.711", "H 1.166 -1.830 -3.664", "H 1.670 -2.499 -2.259", "H 3.712 -1.640 -3.048", "H 4.497 -0.191 -2.764", "H 1.215 -1.114 -0.252", "H 2.219 1.878 1.045", "H 2.068 -0.264 2.092", "H 4.036 0.337 0.877", "H 1.231 1.815 -3.440", "H 0.550 0.390 -3.910", "H -2.040 -2.351 -1.921", "H -1.123 -0.573 1.039", "H -1.975 -1.288 2.453", "H -0.360 -0.519 2.666", "H -2.714 1.943 4.024", "H -2.891 0.157 4.167", "H -1.274 0.922 4.381", "H -3.736 1.868 1.838", "H -3.909 0.081 1.979", "H -3.057 0.793 0.563", "H -0.134 1.884 2.492", "H -1.573 2.896 2.109", "H -0.873 1.809 0.854", "H -1.538 -0.180 -1.602", "H 2.502 2.265 -1.513", "H -0.547 -2.597 -0.401", "H 0.634 -3.626 -0.195", "H 0.216 -1.709 -2.297", "H -0.637 0.960 -2.162"], "intermediate 3": ["N 1.428 -2.455 1.108", "Si 0.818 -2.578 -0.547", "N 1.354 -3.921 -1.524", "N -0.060 -1.233 -1.245", "Si -1.670 -1.334 -1.832", "N 2.554 -1.622 -1.098", "O 2.747 1.104 -0.203", "C -0.356 2.841 1.224", "N -1.693 2.167 1.140", "C -1.560 0.730 1.552", "C -2.660 2.859 2.051", "C -2.195 2.239 -0.270", "O -0.705 -3.327 -0.092", "O 1.907 0.164 2.120", "O 1.220 1.510 -2.231", "H 0.913 -3.014 1.788", "H 1.643 -0.742 1.819", "H 2.131 -3.863 -2.177", "H 2.264 0.579 1.275", "H 1.720 1.256 -3.019", "H -2.729 -1.307 -0.788", "H -1.935 -2.525 -2.685", "H -1.900 -0.136 -2.691", "H 2.422 -2.634 1.244", "H 2.650 -0.652 -0.720", "H 0.446 -0.406 -1.565", "H -0.473 3.883 0.907", "H 0.342 2.314 0.565", "H -0.007 2.792 2.262", "H -2.551 0.266 1.507", "H -1.166 0.698 2.574", "H -0.873 0.227 0.861", "H -3.635 2.363 1.965", "H -2.284 2.786 3.078", "H -2.737 3.909 1.746", "H -1.459 1.762 -0.925", "H -2.319 3.294 -0.542", "H -3.155 1.713 -0.326", "H 2.610 -1.537 -2.116", "H 3.644 1.462 -0.269", "H 3.390 -2.137 -0.810", "H -0.633 -4.255 0.169", "H 1.873 1.378 -1.448", "H 0.680 -4.618 -1.829"], "saddle 3": ["N 0.418 -2.507 0.939", "Si 0.228 -2.482 -0.795", "N 0.575 -3.966 -1.608", "N 0.612 -0.961 -1.516", "Si -0.261 -0.163 -2.760", "N 2.839 -2.534 -0.531", "O 2.944 0.549 -0.434", "C -0.597 2.402 2.050", "N -1.801 1.928 1.293", "C -1.656 0.466 0.988", "C -3.030 2.146 2.121", "C -1.917 2.698 0.012", "O -1.454 -2.401 -1.007", "O 1.914 -0.249 1.874", "O 1.799 2.782 -1.028", "H -0.463 -2.590 1.447", "H 1.347 -1.001 1.571", "H 1.528 -4.222 -1.840", "H 2.348 0.077 1.026", "H 1.418 2.648 -1.907", "H -1.541 0.457 -2.322", "H -0.606 -1.079 -3.883", "H 0.593 0.930 -3.300", "H 1.071 -3.194 1.311", "H 3.071 -1.542 -0.394", "H 1.480 -0.495 -1.223", "H -0.718 3.471 2.261", "H 0.291 2.231 1.431", "H -0.525 1.832 2.983", "H -2.548 0.135 0.445", "H -1.559 -0.078 1.934", "H -0.763 0.320 0.372", "H -3.900 1.798 1.552", "H -2.929 1.574 3.051", "H -3.119 3.217 2.339", "H -1.006 2.536 -0.574", "H -2.032 3.761 0.256", "H -2.794 2.333 -0.535", "H 3.331 -2.840 -1.374", "H 3.905 0.653 -0.472", "H 3.240 -3.057 0.250", "H -1.937 -3.224 -0.850", "H 2.270 1.894 -0.807", "H -0.066 -4.256 -2.344"], "the products' complex": ["N -0.757 0.795 -3.521", "Si -0.319 -0.364 -2.301", "N 0.337 -1.778 -3.106", "N 0.994 0.434 -1.485", "Si 1.907 1.804 -1.971", "N 3.339 -1.565 0.336", "O -1.464 -0.846 -1.294", "C 0.403 0.075 2.260", "N -0.785 0.980 2.391", "C -0.904 1.836 1.165", "C -2.026 0.151 2.542", "C -0.617 1.854 3.597", "O 1.616 -3.283 -1.060", "O -0.881 -2.923 0.250", "O -3.609 0.560 -0.873", "H -1.235 0.450 -4.352", "H -1.201 1.663 -3.222", "H 1.041 -1.600 -3.824", "H -0.349 -2.428 -3.491", "H 1.234 0.061 -0.569", "H 2.566 1.628 -3.294", "H 2.970 2.031 -0.955", "H 1.106 3.057 -2.064", "H 3.755 -0.855 -0.272", "H 4.117 -2.061 0.778", "H 2.855 -1.059 1.082", "H 1.297 0.692 2.108", "H 0.495 -0.514 3.179", "H 0.244 -0.585 1.401", "H 0.005 2.443 1.077", "H -1.008 1.181 0.294", "H -1.785 2.478 1.277", "H -2.884 0.826 2.644", "H -2.136 -0.474 1.649", "H -1.920 -0.473 3.437", "H -1.492 2.510 3.676", "H 0.296 2.447 3.472", "H -0.538 1.213 4.484", "H 1.219 -2.752 -1.801", "H 2.230 -2.658 -0.583", "H -1.131 -2.132 -0.318", "H 0.006 -3.163 -0.097", "H -4.219 0.325 -1.587", "H -2.770 0.019 -1.059"]}, "run_times": ["search by a learned potential (OrbMol-v2) plus a model of solvation (44 atoms): 1,219 s on 32 vCPUs (AMD EPYC).", "convergence of saddles, with the descents to their ends, by B3LYP-D4 in C-PCM water, in PySCF, 3 runs (44 atoms): 2,062 to 2,594 s each on 16 vCPUs (AMD EPYC, Intel Xeon).", "relaxation of the lowest candidates by B3LYP-D4 in C-PCM water, in PySCF, 6 runs (44 atoms): 361 to 1,839 s each on 16 vCPUs (AMD EPYC, Intel Xeon).", "vibrations by B3LYP-D4 in C-PCM water, in PySCF, 16 runs (44 atoms): 916 to 2,135 s each on 32 vCPUs (AMD EPYC, Intel Xeon).", "search by a learned potential (OrbMol-v2) plus a model of solvation, 3 runs (15 to 28 atoms): 139 to 2,044 s each on 16 vCPUs (AMD EPYC).", "relaxation of the lowest candidates by B3LYP-D4 in C-PCM water, in PySCF, 4 runs (3 to 16 atoms): 17 to 186 s each on 4 vCPUs (AMD EPYC, Intel Xeon).", "vibrations by B3LYP-D4 in C-PCM water, in PySCF, 3 runs (15 to 28 atoms): 123 to 659 s each on 16 vCPUs (AMD EPYC, Intel Xeon).", "relaxation of the lowest candidates by B3LYP-D4 in C-PCM water, in PySCF (28 atoms): 419 s on 8 vCPUs (AMD EPYC).", "search by a learned potential (OrbMol-v2) plus a model of solvation, 2 runs (3 to 4 atoms): 10 to 14 s each on 4 vCPUs (AMD EPYC).", "vibrations by B3LYP-D4 in C-PCM water, in PySCF, 2 runs (3 to 4 atoms): 7 to 12 s each on 4 vCPUs (AMD EPYC).", "def2-TZVPD single points in PySCF, in four functionals in SMD water, and in ωB97M-V also in C-PCM and a vacuum, 8 runs (44 atoms): 1,617 to 2,145 s each on 8 vCPUs (AMD EPYC, Intel Xeon).", "def2-TZVPD single points in PySCF, in four functionals in SMD water, and in ωB97M-V also in C-PCM and a vacuum, 5 runs (3 to 28 atoms): 14 to 758 s each on 4 vCPUs (AMD EPYC)."]}